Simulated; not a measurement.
{"material": "amorphous SiO₂/largely crystalline HfO₂ with an oxide layer of 50% Li and 50% Ti", "family": "dipole layers between amorphous silica and largely crystalline hafnia", "design": {"dopant": "Li", "codopant": "Ti", "share": 50}, "added_cations_1e14_per_cm2": {"Li": 3.63, "Ti": 3.63}, "method": "Learned potentials made this structure. NEP89 quenched the two films, and PET-MAD relaxed them, and then, with every mass set to 25 u, melted the middle of the stack at 5000 K, held it at 3200 K for 4.5 ps, cooled it to 1400 K in 9 ps and then to 100 K, and relaxed it. r²SCAN at 500 eV (PAW, Γ point, dipole correction) then relaxed it for up to 12 steps, towards 0.12 eV/Å. Atoms tagged 0 stayed where the potentials put them, and those tagged 2 moved as one body. The undoped stacks' and crystalline oxides' values were calculated beforehand in the DFT code, with the same PAW files. A threshold shift is the vacuum step of a blank, which is the same stack with a layer of HfO₂, less this stack's.", "check_against_measurements": "This method missed its check: for six elements, differences between mean shifts were 0.32 V off, where 0.25 was allowed and predicting no change gives 0.44. That supports a large change's direction, and not its size. The other quantities are unchecked. No measured shift was compared for Li. Measured with Ti alone, in other stacks: about +0.25 V for 1 nm of its oxide (Maeng et al., Applied Physics Letters 96, 082905, 2010).", "limits": "There is no silicon channel, gate metal or fixed charge, and the layer was put at the interface by hand. The potentials have no explicit long-range electrostatics. PET-MAD's energies favour large dipoles more than r²SCAN's do, so it probably exaggerates differences between layers. The slab's free faces can set its gap. The melt's height is fixed by an assumed volume for each oxide, which the added thickness mostly repeats.", "note": "This is one small glass. Its step scatters from glass to glass by 0.6 to 1.2 V, depending on the layer, so only the mean of many is a prediction. A state's shares are as the DFT code divides it among the atoms, and another division would give other shares.", "zero_of_the_shifts": "The blank only adds HfO₂ to HfO₂, which should shift nothing, yet its vacuum step lies 0.26 ± 0.05 V from that of the stack with no layer, for an unknown cause. So the zero of these shifts is unsure by about that much, and those from the blank were mostly more negative than the measured ones.", "threshold_shift_of_all_cells_V": {"mean": -0.652, "standard_error": 0.075, "cells": 128, "mean_from_the_stack_with_no_layer": -0.387}, "r2SCAN": {"vacuum_step_hafnia_less_silica_eV": -1.295, "slab_gap_eV": 2.671, "highest_filled_state_shares": {"O": 0.93, "Si": 0.05, "Hf": 0.0, "Ti": 0.0, "Li": 0.02}, "lowest_empty_state_shares": {"O": 0.22, "Si": 0.02, "Hf": 0.01, "Ti": 0.75, "Li": 0.0}, "threshold_shift_V": -0.496, "largest_force_left_eV_per_angstrom": 0.537, "dopants": {"Li": {"effective_coordination_number": 3.24, "oxygen_bond_angstrom": 1.974, "share_of_its_oxygens_on_Si": 0.69, "share_of_its_oxygens_on_Hf": 0.31}, "Ti": {"effective_coordination_number": 4.14, "oxygen_bond_angstrom": 1.853, "share_of_its_oxygens_on_Si": 0.69, "share_of_its_oxygens_on_Hf": 0.25}}, "Si_O_Si_bridges": 40, "oxygens_on_one_Si": 16, "O_O_bonds": 0}, "structure_from_the_learned_potentials": {"cell_angstrom": [10.5, 10.5, 28.0], "elements": "O O Si O Si O Si O O O O Si O Si O O Si O O O O O O Si O O O O Si O O O Si Si Si O O Si O O Si O Si O O Si Si O O Si O Si Si O Si Si O O O O O O O O O O O Si O O Si Si Hf O O Hf O Hf Hf O O O O O O Hf O Hf O O O O O Hf Hf O Hf Hf O O Hf Hf O O Hf Hf Hf O O Hf O Hf O O O O O O Hf Hf O O O Hf O Hf O O O O O O O O O O O O Hf O O O Hf Hf Ti Li O O Li Li O Ti O O Li O O Ti Ti O O O", "tags": "111000110001001010101111110011110111101001001100010100001011100110110101222222112212222211212222122111211211212111222212121211211121111121121121111111111111111111", "positions_angstrom": [[5.342, 2.044, 9.07], [3.21, 6.115, 9.793], [2.364, 7.034, 10.792], [10.055, 2.446, 9.036], [4.059, 4.326, 6.086], [10.076, 6.903, 7.878], [5.184, 8.954, 14.091], [7.608, 1.229, 12.245], [9.13, 8.247, 5.999], [6.52, 6.773, 7.841], [8.006, 0.011, 5.931], [4.652, 9.062, 10.941], [5.602, 4.932, 6.02], [1.937, 6.441, 5.778], [1.106, 7.536, 9.837], [5.473, 0.71, 6.668], [7.324, 2.821, 11.916], [7.048, 4.171, 8.073], [6.956, 6.701, 12.394], [9.766, 10.467, 7.784], [9.047, 0.364, 10.252], [5.65, 8.109, 10.075], [4.468, 10.283, 9.901], [3.969, 1.24, 9.416], [4.888, 4.344, 9.753], [9.522, 7.124, 12.046], [3.003, 5.303, 5.24], [2.064, 6.485, 7.403], [8.683, 0.071, 11.792], [5.154, 5.105, 14.151], [2.051, 3.757, 9.433], [6.717, 8.443, 14.41], [3.913, 1.186, 6.512], [8.049, 7.608, 11.604], [6.161, 3.443, 9.264], [4.701, 10.146, 15.062], [1.838, 6.296, 12.096], [9.46, 9.825, 6.294], [7.329, 3.212, 10.364], [7.665, 1.368, 8.126], [1.809, 9.397, 6.035], [8.034, 7.515, 9.913], [6.841, 5.403, 7.017], [6.835, 9.361, 8.044], [7.864, 9.192, 11.885], [0.463, 3.507, 9.942], [6.793, 7.977, 8.9], [0.389, 10.054, 5.51], [3.007, 0.001, 5.803], [2.156, 2.195, 11.926], [3.948, 2.685, 5.794], [3.375, 4.646, 9.162], [1.074, 7.456, 8.238], [0.328, 6.162, 5.473], [9.141, 1.09, 8.8], [9.542, 6.713, 6.351], [10.265, 2.187, 14.192], [3.537, 4.511, 7.566], [5.112, 9.557, 12.474], [1.844, 0.992, 12.975], [10.233, 4.856, 10.119], [3.166, 1.264, 7.958], [1.465, 8.93, 7.598], [0.739, 2.666, 11.336], [3.248, 8.32, 11.18], [2.218, 7.992, 5.273], [9.921, 10.494, 12.815], [6.276, 2.66, 15.829], [8.254, 5.712, 6.238], [3.142, 1.716, 10.718], [6.946, 0.243, 7.174], [0.466, 0.756, 13.826], [9.705, 8.885, 22.323], [2.702, 2.388, 20.754], [7.951, 4.792, 22.75], [7.954, 0.978, 21.234], [9.7, 2.39, 20.751], [4.453, 0.978, 21.238], [4.357, 5.262, 17.497], [7.867, 1.271, 19.109], [2.702, 7.636, 20.738], [0.954, 10.03, 22.755], [0.939, 9.038, 18.725], [7.957, 10.034, 22.755], [9.704, 5.108, 20.935], [6.204, 8.886, 22.327], [6.202, 10.362, 20.945], [0.955, 6.223, 21.218], [9.646, 1.246, 17.193], [10.432, 4.96, 14.173], [4.45, 10.033, 22.76], [4.403, 9.002, 18.709], [9.709, 7.636, 20.735], [2.704, 3.641, 22.336], [6.203, 3.644, 22.331], [7.951, 2.348, 22.707], [2.684, 2.568, 18.598], [9.702, 3.642, 22.333], [9.705, 10.362, 20.939], [7.73, 5.765, 15.168], [4.352, 10.356, 17.094], [8.032, 5.377, 17.17], [4.455, 2.346, 22.711], [4.448, 3.82, 18.938], [6.194, 7.915, 18.613], [0.954, 0.977, 21.233], [9.67, 2.68, 18.565], [0.958, 6.478, 19.05], [0.953, 7.587, 22.693], [9.706, 7.899, 18.632], [0.954, 4.786, 22.751], [0.964, 5.202, 17.429], [2.689, 4.034, 17.085], [2.716, 1.211, 17.098], [6.204, 5.109, 20.93], [7.956, 7.594, 22.689], [6.199, 2.388, 20.75], [2.705, 5.106, 20.937], [2.667, 7.92, 18.569], [7.954, 6.226, 21.216], [6.294, 9.39, 17.172], [4.455, 4.79, 22.751], [7.992, 6.506, 18.974], [2.703, 8.884, 22.325], [0.974, 1.269, 19.025], [7.994, 10.44, 17.552], [0.949, 2.343, 22.708], [4.38, 6.504, 19.097], [9.775, 6.581, 17.061], [5.895, 3.894, 16.847], [6.205, 7.639, 20.737], [9.562, 9.236, 17.01], [0.913, 3.785, 18.857], [6.316, 1.428, 16.944], [0.76, 10.477, 15.187], [2.698, 6.519, 17.053], [4.457, 7.593, 22.689], [9.772, 4.078, 16.904], [6.128, 2.646, 18.714], [2.703, 10.361, 20.942], [7.865, 3.783, 18.567], [4.521, 1.242, 18.971], [4.454, 6.225, 21.216], [0.943, 0.017, 17.2], [0.366, 6.453, 13.184], [5.684, 0.901, 13.022], [5.064, 2.371, 14.813], [6.097, 6.449, 17.193], [9.941, 8.024, 15.584], [2.658, 7.766, 15.197], [2.939, 3.356, 12.764], [9.234, 3.625, 14.345], [7.737, 2.881, 15.281], [0.823, 7.525, 14.459], [9.724, 6.48, 9.926], [7.984, 9.038, 19.004], [4.443, 7.542, 14.278], [6.408, 6.6, 14.163], [4.58, 3.595, 13.5], [2.671, 9.186, 16.881], [5.746, 2.86, 12.32], [8.33, 3.727, 12.756]]}, "structure_after_r2SCAN": {"cell_angstrom": [10.5, 10.5, 28.0], "elements": "O O Si O Si O Si O O O O Si O Si O O Si O O O O O O Si O O O O Si O O O Si Si Si O O Si O O Si O Si O O Si Si O O Si O Si Si O Si Si O O O O O O O O O O O Si O O Si Si Hf O O Hf O Hf Hf O O O O O O Hf O Hf O O O O O Hf Hf O Hf Hf O O Hf Hf O O Hf Hf Hf O O Hf O Hf O O O O O O Hf Hf O O O Hf O Hf O O O O O O O O O O O O Hf O O O Hf Hf Ti Li O O Li Li O Ti O O Li O O Ti Ti O O O", "tags": "111000110001001010101111110011110111101001001100010100001011100110110101222222112212222211212222122111211211212111222212121211211121111121121121111111111111111111", "positions_angstrom": [[5.372, 2.03, 9.076], [3.187, 6.087, 9.796], [2.331, 7.012, 10.776], [10.055, 2.446, 9.036], [4.059, 4.326, 6.086], [10.076, 6.903, 7.878], [5.14, 9.014, 13.87], [7.39, 1.324, 12.163], [9.13, 8.247, 5.999], [6.52, 6.773, 7.841], [8.006, 0.011, 5.931], [4.602, 9.04, 10.82], [5.602, 4.932, 6.02], [1.937, 6.441, 5.778], [1.082, 7.538, 9.838], [5.473, 0.71, 6.668], [7.416, 2.976, 11.916], [7.048, 4.171, 8.073], [6.726, 6.758, 12.322], [9.766, 10.467, 7.784], [8.924, 0.361, 10.219], [5.6, 8.061, 10.01], [4.407, 10.217, 9.743], [3.996, 1.224, 9.374], [4.886, 4.331, 9.746], [9.35, 7.007, 12.086], [3.003, 5.303, 5.24], [2.064, 6.485, 7.403], [8.492, 0.158, 11.746], [4.669, 5.196, 14.554], [2.07, 3.712, 9.416], [6.638, 8.443, 14.324], [3.913, 1.186, 6.512], [7.924, 7.611, 11.618], [6.171, 3.444, 9.262], [4.628, 10.269, 14.724], [1.807, 6.25, 12.071], [9.46, 9.825, 6.294], [7.358, 3.246, 10.334], [7.665, 1.368, 8.126], [1.809, 9.397, 6.035], [8.01, 7.541, 9.931], [6.841, 5.403, 7.017], [6.835, 9.361, 8.044], [7.813, 9.207, 11.914], [0.479, 3.501, 9.919], [6.793, 7.977, 8.9], [0.389, 10.054, 5.51], [3.007, 0.001, 5.803], [2.173, 2.159, 11.846], [3.948, 2.685, 5.794], [3.377, 4.627, 9.154], [1.074, 7.456, 8.238], [0.328, 6.162, 5.473], [9.141, 1.09, 8.8], [9.542, 6.713, 6.351], [10.535, 2.234, 14.218], [3.537, 4.511, 7.566], [5.127, 9.604, 12.282], [1.88, 0.911, 12.839], [10.307, 4.878, 10.124], [3.166, 1.264, 7.958], [1.465, 8.93, 7.598], [0.752, 2.617, 11.28], [3.215, 8.302, 11.151], [2.218, 7.992, 5.273], [9.784, 10.715, 12.69], [6.253, 2.575, 15.392], [8.254, 5.712, 6.238], [3.238, 1.699, 10.713], [6.946, 0.243, 7.174], [0.466, 0.759, 13.646], [9.485, 8.824, 21.808], [2.482, 2.326, 20.239], [7.73, 4.73, 22.234], [7.734, 0.916, 20.719], [9.48, 2.329, 20.236], [4.232, 0.916, 20.722], [4.144, 5.232, 16.75], [7.671, 1.207, 18.633], [2.482, 7.574, 20.223], [0.733, 9.968, 22.24], [0.733, 8.956, 18.288], [7.736, 9.973, 22.24], [9.484, 5.047, 20.42], [5.984, 8.825, 21.812], [5.982, 10.301, 20.43], [0.735, 6.162, 20.702], [9.446, 1.158, 16.742], [10.589, 4.976, 14.403], [4.23, 9.972, 22.245], [4.174, 8.947, 18.326], [9.488, 7.575, 20.22], [2.484, 3.58, 21.821], [5.983, 3.583, 21.816], [7.731, 2.287, 22.192], [2.472, 2.601, 18.042], [9.482, 3.581, 21.818], [9.485, 10.301, 20.424], [7.573, 5.611, 14.752], [4.155, 10.356, 16.776], [7.772, 5.3, 16.792], [4.235, 2.285, 22.196], [4.264, 3.764, 18.225], [5.952, 7.862, 18.132], [0.734, 0.915, 20.718], [9.47, 2.6, 18.095], [0.759, 6.399, 18.478], [0.733, 7.526, 22.178], [9.51, 7.8, 18.126], [0.734, 4.724, 22.236], [0.733, 5.167, 16.671], [2.492, 3.99, 16.444], [2.484, 1.181, 16.658], [5.983, 5.048, 20.414], [7.736, 7.532, 22.174], [5.979, 2.327, 20.236], [2.485, 5.045, 20.422], [2.464, 7.802, 18.068], [7.734, 6.165, 20.7], [6.046, 9.382, 16.788], [4.235, 4.729, 22.236], [7.719, 6.45, 18.513], [2.483, 8.823, 21.81], [0.751, 1.248, 18.569], [7.787, 10.357, 17.116], [0.729, 2.282, 22.193], [4.187, 6.417, 18.489], [9.502, 6.476, 16.583], [6.002, 3.868, 16.382], [5.985, 7.578, 20.222], [9.351, 9.164, 16.573], [0.683, 3.744, 18.146], [6.176, 1.389, 16.524], [0.621, 10.241, 14.862], [2.466, 6.482, 16.46], [4.237, 7.531, 22.174], [9.385, 3.926, 16.357], [5.961, 2.631, 18.234], [2.483, 10.299, 20.427], [7.711, 3.749, 18.262], [4.332, 1.2, 18.494], [4.234, 6.164, 20.701], [0.746, -0.063, 16.847], [0.284, 6.331, 13.104], [5.365, 0.966, 13.052], [4.939, 2.394, 14.465], [5.933, 6.505, 16.573], [9.68, 8.306, 14.974], [2.516, 7.851, 14.853], [2.906, 3.366, 12.666], [9.329, 3.528, 14.323], [7.651, 2.604, 14.69], [0.68, 7.578, 14.187], [9.665, 6.46, 9.898], [7.779, 8.955, 18.538], [4.33, 7.64, 14.016], [6.204, 6.632, 14.132], [4.481, 3.82, 13.394], [2.514, 9.15, 16.476], [5.947, 3.517, 12.393], [8.678, 3.705, 12.586]]}, "run_times": ["melt and quench of 2 cells with the learned potential PET-MAD, 64 runs (162 atoms): 2,114 to 5,623 s each on 4 vCPUs (AMD EPYC, Intel Xeon).", "r²SCAN relaxation, 128 runs (162 atoms): 72 to 1,006 s each on 16 vCPUs (AMD EPYC, Intel Xeon).", "HSE06 single point, 4 runs (162 atoms): 407 to 1,090 s each on 16 vCPUs (AMD EPYC, Intel Xeon)."]}